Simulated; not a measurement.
{"title": "A matched pair for the selective deposition of Al₂O₃: AlMe₂(OiPr), with AcOH as the inhibitor, on Cu(111) and on Al₂O₃", "precursor": "AlMe₂(OiPr) [isopropoxodimethylaluminium]", "inhibitor": "AcOH [acetic acid]", "co-reactant": "H₂O [water]", "series": ["Selective deposition: AlMe₂(OiPr) [isopropoxodimethylaluminium], after each inhibitor, on two surfaces. The first is bare Cu(111), and the second is amorphous Al₂O₃ with 7.2 OH per nm²"], "method": "Plane-wave PAW DFT, on periodic slabs. Learned potentials quenched any glass and proposed the poses and paths, and r²SCAN+rVV10 refined the lowest, so it gives the structures, bond lengths and charges. The other functionals' energies are single points on those structures, with hybrids only where the slab has a gap. A lower pose or path may exist, and only a few sorts of first reaction were searched. On a layer those were up to three sorts at what is left of the surface, and one attack on the inhibitor.", "known_errors": "Such calculations failed our test of whether they predict a measured selectivity. A kinetic rule, which we fixed beforehand, turned their energies into a call of growth on one surface, on the other, or with no selectivity. It was right for 22 of 50 published cases (44%), where always saying “no selectivity” is right for 25. Of the 25 selective cases it got 6 and had 3 backwards, and it called 9 of the other 25 selective. Where all the functionals agreed it was right for 19 of 38. On 24 further cases it got 11, as does that same guess. This tests the slabs, the energies and that rule together, and says nothing of any one energy's accuracy. The simpler comparisons of rates that are given here weren't tested themselves, and neither they nor the methods' agreement should be read as a forecast of whether or where a film grows. Each surface is one small, ideal patch, which is taken to stay as it is. A rate is that of the most reactive site that was found, however scarce, so a face with few such sites can seem as reactive as one with many. Steps, grain boundaries, dirt, later reactions, the precursor's decomposition in the gas and the growth of nuclei are left out, so a ratio of first steps' rates isn't a film's selectivity. This method's transition states missed our check against measurements: r²SCAN+rVV10 put 18 of 19, mostly of small molecules on silicon and metals, lower against the gas than experiments do, and was off by 0.38 eV on average (76% of their mean size, or 3.7 decades in a rate at 250 °C), and rev-vdW-DF2 by 0.30 eV (59%). A second check judged r²SCAN+rVV10's mean errors by pass marks that we fixed beforehand. Its measurements are mostly of small molecules, and its desorptions mostly of weakly bound ones, near 200 K. The 55 free-energy barriers to desorption from metals were 22% off, mostly too high, which passes, but is no better than guessing one value for all (rev-vdW-DF2 was 30% off, mostly too low, and misses). Without Au and Ag r²SCAN+rVV10's error is 32%, which would miss. The 31 on bare oxides and graphite were 18% off, which passes (rev-vdW-DF2 was 29% off, and misses). The 20 prefactors of desorption were 1.5 decades off, mostly too high, which only just passes, but is no better than guessing one value for all. The 16 free-energy barriers to a first reaction on metals were 26% off, mostly too low, which misses (rev-vdW-DF2 was 26% off, mostly too low, and misses). The 14 free-energy barriers to a layer's decomposition on metals were 51% off, mostly too high, which misses, and is no better than guessing one value for all (rev-vdW-DF2 was 50% off, and misses). The worst was four times too high, in a perfect layer that left its fragments no free site, and 3 more layers gave no value. The 10 chances that a precursor reacts at a collision were 4.2 decades off, too high in 8, which misses, and is no better than guessing one value for all (rev-vdW-DF2 was 4.0 decades off, too high in 8, and misses). About half of those references are our estimates from the dose that saturates a face, whereas the calculation is for its best site. The 12 chances that H₂ or CH₄ reacts at a collision with a metal were 1.6 decades off, too high in 12, which passes (rev-vdW-DF2 was 1.0 decades off, too high in 10, and passes). The 43 full layers' densities were 27% off, which misses. On metals the outcome was right for 42 of 43 molecules that react on heating, and 18 of 27 that leave whole, which misses. Another 5 of its slowest cases hadn't ended. No rate was checked for a precursor of Mo, Ru or Hf, on a native oxide, or for any precursor on a layer. The Al₂O₃ slab isn't in its lowest form. The values here count from the slab as it was prepared, unless they say otherwise.", "definitions": "Energies are electronic ones, in eV, with no zero-point term. A binding energy, a top and a reaction energy count from the surface and the molecule apart, and are negative where they lie lower. A reaction's top is its highest saddle, or what stands in for one, and its products may lie higher still. Its barrier is that top above the whole molecule's bound state, as it's given. No barrier was searched between that state and the gas or a path's start, so the desorption barrier is taken as the binding's size. A reaction's values are those of the site where its path was followed, and its product may lie lower at another. A table of the fastest reaction's rates takes each method's own fastest at each temperature. But on a layer each reaction's way in from the gas was followed too, and gives the top where it's the harder step. A layer's loss counts from the intact layer, with any co-reactant apart. It's that of one of the better-held molecules, so a weaker one may go sooner, and the last ones later. A method that has no value for it is given r²SCAN+rVV10's in the fates. Those and the uptakes are a freshly dosed layer's, before any co-reactant. A star marks what is bound to the surface, and ·H a molecule or ligand that has taken up a hydrogen.", "rates": {"about": "Rates are by transition-state theory, from each named method's energies on r²SCAN+rVV10's structures, with a value for each temperature. The spread is the range of the methods' logarithms. rev-vdW-DF2 and optB88-vdW are close kin, so their agreement shows little. Gases are ideal, with their translation, rigid rotation, symmetry number and spin. Calculated vibrations are r²SCAN+rVV10's harmonic ones, of the whole molecule and of the surface's light atoms that it engages. A small imaginary one counts as real, and any under 50 cm⁻¹ is raised to that. Estimated vibrations come from a rule of ours, which turns a gas's rigid motions into soft vibrations and is fitted to calculated ones, so their prefactors are only typical ones. On 919 calculated states, most of them outside that fit, it misses the free energy's thermal part by 12% on average (about 13-fold in a rate at 280 °C), and by far more with bulky ligands, so it's shifted to match a like calculated state where there is one. For a bulky precursor that is bonded or reacting on an insulator's layer, that shift instead comes from fits of ours to how tightly its structure is held, made on about 4,000 calculated states. With each face left out in turn, they miss those states' thermal part by 5% on average (about threefold in a rate at 250 °C). They're less sure in the most crowded states, and at a top that is no saddle. On a conductor's layer the same fits are used, and are less sure, since they were made on insulators. They're corrected there by half of their mean miss on the clean face, for that precursor or else for others. Every site is taken to cover 0.2 nm², to match the calculated one, to ignore its neighbours and to trap each molecule that strikes it while it's empty. Desorption follows from that by detailed balance. “At once” marks a constant over kT/h, about 10¹³ s⁻¹, where this theory fails and no spread is given. A reaction's rate is how fast an unreacted site is converted for good, if that were its only reaction. A product can fall back until its by-product leaves, or until a further step uses it up, which is assumed to take a second. Only the time that a site spends unreacted is counted, so a rate can exceed that step's. A layer's group that leaves as a molecule counts as lost only once it's in the gas. An H atom that splits off an arriving molecule on a metal is assumed not to return. The rate includes the wait for a molecule, so it can't exceed the collisions, and methods that all reach that limit may still differ on the barrier. Tunnelling, other conformers and a weakly bound molecule's free gliding are left out, so the spread isn't the whole error. These are single steps on an ideal face, and not rates of growth.", "celsius": [150, 250, 350], "pressures_Pa": {"precursor": 10, "inhibitor": 100, "co-reactant": 100}}, "surfaces": {"Cu(111)": {"is": "bare Cu(111)", "work_function_eV": {"r²SCAN+rVV10": 4.93}}, "Al₂O₃": {"is": "amorphous Al₂O₃ with 7.2 OH per nm²", "note": "This is one patch of 1.1 nm² of one glass, whose sites differ from each other and from other patches'.", "slab's_band_edges_from_the_vacuum_eV": {"r²SCAN+rVV10": {"highest_filled": -6.72, "lowest_empty": -2.14}, "HSE06-D3(BJ)": {"highest_filled": -7.6, "lowest_empty": -1.92}}}}, "precursor_on_the_clean_surfaces": {"Cu(111)": {"cell": "0.88 nm², 64 atoms before the gas, 4×4 k-points and 540 eV", "whole_molecule": {"held_by": "1 bond between its O and the face's Cu and 3 bonds between its Al and the face's Cu", "shortest_distances_Å": {"its O to the face's Cu": 2.02, "its Al to the face's Cu": 2.65}, "its_most_stretched_bond": "Al–O, by 6%", "bader_charge_of_the_bound_molecule_e": 0.03, "binding_energy_eV": {"r²SCAN+rVV10": -1.56, "rev-vdW-DF2": -1.14, "optB88-vdW": -1.29, "spread": "0.42 eV (27%)"}, "vibrations": "calculated", "desorption": {"log10_prefactor_per_second_at_250_C": 18.3, "log10_rate_constant_per_second": {"r²SCAN+rVV10": [0.4, 6.1], "rev-vdW-DF2": [7.8, 9.5], "optB88-vdW": [3.6, 6.4, 8.3]}}}, "fastest_reaction_by_r²SCAN+rVV10_at_250_C": {"equation": "AlMe₂(OiPr) → C₅H₁₂AlO* + H*, by C–H scission", "doubts": ["Some of these results are doubtful; see the notes after them."], "sort": "scission of one of its C–H bonds", "lengths_at_its_top_Å": {"C–H, parting": 1.71}, "bader_charge_of_the_gas's_atoms_at_its_end_e": 0.25, "reaction_energy_eV": {"r²SCAN+rVV10": -0.97, "rev-vdW-DF2": -0.57, "optB88-vdW": -0.64, "spread": "0.40 eV (41%)"}, "vibrations": "calculated", "log10_prefactor_per_second_at_250_C": 12.8, "notes_on_the_results": {"doubts": ["By r²SCAN+rVV10 at 250 °C its H could return within a second, so its rate holds only if that H is carried off."]}}, "other_reactions": [{"equation": "AlMe₂(OiPr) → AlMe(OiPr)* + Me*", "r²SCAN+rVV10": {"reaction_energy_eV": -1.48}, "notes_on_the_results": {"doubts": ["At 250 °C its product mostly falls back."]}}, {"equation": "AlMe₂(OiPr) → AlMe₂* + OiPr*", "r²SCAN+rVV10": {"reaction_energy_eV": -0.96}, "notes_on_the_results": {"doubts": ["At 250 °C its product mostly falls back."]}}]}, "Al₂O₃": {"cell": "1.11 nm², 111 atoms before the gas, 1×1 k-points and 540 eV", "doubts": ["Some of these results are doubtful; see the notes after them."], "whole_molecule": {"held_by": "1 bond between its O and the face's Al and 1 bond between its Al and the face's O", "shortest_distances_Å": {"its O to the face's Al": 1.88, "its Al to the face's O": 1.89}, "its_most_stretched_bond": "Al–O, by 11%", "bader_charge_of_the_bound_molecule_e": 0.01, "binding_energy_eV": {"r²SCAN+rVV10": -2.67, "rev-vdW-DF2": -2.31, "optB88-vdW": -2.59, "HSE06-D3(BJ)": -2.67, "ωB97M-V": -2.74, "spread": "0.43 eV (16%)"}, "vibrations": "calculated", "desorption": {"log10_prefactor_per_second_at_250_C": 21.2, "log10_rate_constant_per_second": {"r²SCAN+rVV10": [-8.7, -3.0, 0.9], "rev-vdW-DF2": [-4.4, 0.5], "optB88-vdW": [-7.8, -2.2, 1.5], "HSE06-D3(BJ)": [-8.7, -3.0, 0.9], "ωB97M-V": [-9.6, -3.7, 0.3]}}}, "fastest_reaction_by_r²SCAN+rVV10_at_250_C": {"equation": "O–H* + AlMe₂(OiPr) → O–AlMe₂* + iPrOH", "doubts": ["Some of these results are doubtful; see the notes after them."], "sort": "exchange of its OiPr with the face's O–H", "lengths_at_its_top_Å": {"O–H, parting": 1.25, "H–O, forming": 1.18, "Al–O, forming": 1.83}, "reaction_energy_with_the_by_product_in_the_gas_eV": {"r²SCAN+rVV10": -1.79, "rev-vdW-DF2": -1.56, "optB88-vdW": -1.71, "HSE06-D3(BJ)": -1.85, "ωB97M-V": -1.8, "spread": "0.29 eV (16%)"}, "desorption_barrier_of_the_by_product_eV": {"r²SCAN+rVV10": 0.62, "rev-vdW-DF2": 0.61, "optB88-vdW": 0.71, "HSE06-D3(BJ)": 0.56, "ωB97M-V": 0.56, "spread": "0.15 eV (24%)"}, "vibrations": "calculated and estimated", "log10_prefactor_per_second_at_250_C": 13.7, "notes_on_the_results": {"doubts": ["A neighbouring proton served, and at the path's end its group hasn't got the reacting group's own in return.", "Its top has no imaginary vibration among the atoms that were moved, so it's very flat, or needs more of the face to move."]}}, "other_reactions": [{"equation": "AlMe₂(OiPr) → AlC₅H₁₃O(H)*, with what it took from the face in brackets", "r²SCAN+rVV10": {"reaction_energy_eV": -2.57}, "notes_on_the_results": {"doubts": ["No barrier was found.", "At 250 °C its product mostly falls back."]}}, {"equation": "O–H* + AlMe₂(OiPr) → O–AlMe(OiPr)* + CH₄", "r²SCAN+rVV10": {"reaction_energy_with_the_by_product_in_the_gas_eV": -3.25}}], "notes_on_the_results": {"doubts": ["One of the face's protons moved to, or well towards, another atom under the bound molecule. The binding includes that, and no barrier to it was searched for."]}}}, "inhibitor_on_the_clean_surfaces": {"Cu(111)": {"cell": "0.88 nm², 64 atoms before the gas, 4×4 k-points and 540 eV", "whole_molecule": {"held_by": "1 bond between its O and the face's Cu", "shortest_distances_Å": {"its O to the face's Cu": 2.08}, "bader_charge_of_the_bound_molecule_e": -0.03, "binding_energy_eV": {"r²SCAN+rVV10": -0.67, "rev-vdW-DF2": -0.47, "optB88-vdW": -0.52, "spread": "0.20 eV (30%)"}, "vibrations": "calculated", "desorption": {"log10_prefactor_per_second_at_250_C": 16.1, "log10_rate_constant_per_second": {"r²SCAN+rVV10": [9.0, 10.4, 11.3], "rev-vdW-DF2": [11.4, 12.3, 12.9], "optB88-vdW": [10.8, 11.8, 12.5], "spread": [2.4, 1.9, 1.6]}}}, "fastest_reaction_by_r²SCAN+rVV10_at_250_C": {"equation": "AcOH → OAc* + H*, by O–H scission", "doubts": ["Some of these results are doubtful; see the notes after them."], "sort": "scission of its O–H bond", "lengths_at_its_top_Å": {"O–H, parting": 1.51}, "bader_charge_of_the_gas's_atoms_at_its_end_e": -0.95, "reaction_energy_eV": {"r²SCAN+rVV10": -1.16, "rev-vdW-DF2": -0.72, "optB88-vdW": -0.79, "spread": "0.44 eV (38%)"}, "vibrations": "calculated", "log10_prefactor_per_second_at_250_C": 13.1, "notes_on_the_results": {"doubts": ["By r²SCAN+rVV10 at 250 °C its H could return within a second, so its rate holds only if that H is carried off."]}}, "other_reactions": [{"equation": "AcOH → C₂H₃O₂* + H*, by C–H scission", "r²SCAN+rVV10": {"reaction_energy_eV": -0.23}}]}, "Al₂O₃": {"cell": "1.11 nm², 111 atoms before the gas, 1×1 k-points and 540 eV", "doubts": ["Some of these results are doubtful; see the notes after them."], "whole_molecule": {"held_by": "1 bond between its O and the face's Al and 1 hydrogen bond between its H and the face's O", "shortest_distances_Å": {"its O to the face's Al": 1.88, "its H to the face's O": 1.4}, "its_most_stretched_bond": "O–H, by 12%", "bader_charge_of_the_bound_molecule_e": -0.08, "binding_energy_eV": {"r²SCAN+rVV10": -1.5, "rev-vdW-DF2": -1.32, "optB88-vdW": -1.42, "HSE06-D3(BJ)": -1.42, "ωB97M-V": -1.42, "spread": "0.18 eV (12%)"}, "vibrations": "calculated", "desorption": {"log10_prefactor_per_second_at_250_C": 18.4, "log10_rate_constant_per_second": {"r²SCAN+rVV10": [1.2, 4.5, 6.7], "rev-vdW-DF2": [3.3, 6.2, 8.1], "optB88-vdW": [2.2, 7.4], "HSE06-D3(BJ)": [2.2, 7.4], "ωB97M-V": [2.2, 7.4]}}}, "fastest_reaction_by_r²SCAN+rVV10_at_250_C": {"equation": "OH* + AcOH → OAc* + H₂O", "sort": "condensation of its O–H with the face's O–H group", "lengths_at_its_top_Å": {"O–H, parting": 1.03, "H–O, forming": 1.53, "Al–O, forming": 2.64}, "reaction_energy_with_the_by_product_in_the_gas_eV": {"rev-vdW-DF2": -0.54, "optB88-vdW": -0.62, "HSE06-D3(BJ)": -0.71, "ωB97M-V": -0.67}, "the_same_with_the_product_settled_to_a_lower_form_which_the_rates_do_not_use_eV": {"r²SCAN+rVV10": -0.81, "rev-vdW-DF2": -0.67, "optB88-vdW": -0.75, "HSE06-D3(BJ)": -0.77, "ωB97M-V": -0.9, "spread": "0.23 eV (28%)"}, "desorption_barrier_of_the_by_product_eV": {"r²SCAN+rVV10": 0.39, "rev-vdW-DF2": 0.35, "optB88-vdW": 0.35, "HSE06-D3(BJ)": 0.23, "ωB97M-V": 0.24, "spread": "0.16 eV (41%)"}, "vibrations": "calculated and estimated", "log10_prefactor_per_second_at_250_C": 13.4}, "other_reactions": [{"equation": "AcOH → OAc* + H*, by O–H scission", "doubts": ["Some of these results are doubtful; see the notes after them."], "r²SCAN+rVV10": {"reaction_energy_eV": -1.46}, "notes_on_the_results": {"doubts": ["At 250 °C its product mostly falls back.", "Its top is a saddle that a separate search of ours found, and wasn't converged again here.", "Its reaction energy is that of a lower form of the product, to which no way was calculated."]}}], "notes_on_the_results": {"doubts": ["One of the face's protons moved to, or well towards, another atom under the bound molecule. The binding includes that, and no barrier to it was searched for."]}}}, "inhibitor_layers": {"Cu(111)": {"form": "a layer of C₂H₃O₂ from AcOH, held by O–Cu bonds (AcOH → C₂H₃O₂* + ½ H₂)", "molecules_in_the_cell": 10, "molecules_per_nm2": 6.7, "height_Å": 4.5, "bonds_to_the_face": {"O–Cu": {"for_each_molecule": 2.2, "mean_Å": 2.01}}, "share_of_the_face_hidden_from_above": 0.97, "widest_opening_from_above_Å": 0.6, "widest_opening_with_one_missing_Å": 2.1, "energy_of_adding_the_first_eV": {"r²SCAN+rVV10": -0.81, "rev-vdW-DF2": -0.52, "optB88-vdW": -0.62, "spread": "0.29 eV (36%)"}, "loss_by_heat": {"equation": "C₂H₃O₂* → C₂H₃O* + O*", "doubts": ["An acid's layer on a metal may also decompose by C–H scission, which wasn't searched, and so may go far sooner than this.", "Some of these results are doubtful; see the notes after them."], "reaction_energy_eV": {"r²SCAN+rVV10": 2.23, "rev-vdW-DF2": 2.28, "optB88-vdW": 2.32, "spread": "0.09 eV (4%)"}, "vibrations": "calculated and estimated", "notes_on_the_results": {"doubts": ["By r²SCAN+rVV10 at 250 °C its product mostly falls back, so its rate of crossing is an upper limit on its decomposing by this path.", "In C₂H₃O₂* → C₂H₃O* + O* nothing was followed to the gas. Its products lie where the path ended, which may be far above their lowest places. So the molecule may decompose nearly as fast as it crosses that top.", "At the top of C₂H₃O₂* → CH₃* + CO₂ one of the face's Cu atoms is pulled 3.0 Å out of it. The top's energy includes that, so it isn't the reaction's on a flat face."]}}, "loss_by_H₂O": {"equation": "C₂H₃O₂* + H₂O → AcOH + OH*", "doubts": ["Some of these results are doubtful; see the notes after them."], "reaction_energy_with_the_by_product_in_the_gas_eV": {"r²SCAN+rVV10": 0.68, "rev-vdW-DF2": 0.58, "optB88-vdW": 0.72, "spread": "0.14 eV (21%)"}, "vibrations": "calculated", "log10_rate_per_molecule_per_second": {"r²SCAN+rVV10": [-0.4, 0.9, 1.3], "rev-vdW-DF2": [-1.0, -0.6, -0.3], "optB88-vdW": [-1.1, -0.4, -0.1], "spread": [0.7, 1.5, 1.6]}, "notes_on_the_results": {"doubts": ["This is of H₂O's binding. The face has rearranged under the bound molecule, in that 2 of its Cu–O bonds parted. The binding includes that, and no barrier to it was searched for."]}}}, "Al₂O₃": {"form": "a layer of C₂H₃O₂ from AcOH, held by O–Al bonds, in place of some of the face's OH (AcOH + OH* → C₂H₃O₂* + H₂O)", "height_Å": 2.7, "bonds_to_the_face": {"O–Al": {"for_each_molecule": 1.7, "mean_Å": 1.9}}, "hydrogen_bonds": {"the face's O–H to its O": {"for_each_molecule": 0.3, "mean_Å": 1.66}}, "share_of_the_face_hidden_from_above": 0.86, "widest_opening_from_above_Å": 1.9, "widest_opening_with_one_missing_Å": 3.0, "face's_protons_left_in_the_cell": {"O–H": 2}, "energy_of_adding_the_first_eV": {"r²SCAN+rVV10": -0.81, "rev-vdW-DF2": -0.65, "optB88-vdW": -0.74, "HSE06-D3(BJ)": -0.77, "ωB97M-V": -0.88, "spread": "0.23 eV (28%)"}, "loss_by_heat": {"equation": "C₂H₃O₂* + H* → AcOH", "doubts": ["Some of these results are doubtful; see the notes after them."], "reaction_energy_with_the_by_product_in_the_gas_eV": {"r²SCAN+rVV10": 1.82, "rev-vdW-DF2": 1.57, "optB88-vdW": 1.78, "HSE06-D3(BJ)": 1.63, "ωB97M-V": 1.86, "spread": "0.29 eV (16%)"}, "vibrations": "calculated and estimated", "notes_on_the_results": {"doubts": ["Its top has no imaginary vibration among the atoms that were moved, so it's very flat, or needs more of the face to move.", "Bonds other than its own changed too, and the energies include that.", "The step C₂H₃O₂* + H* → AcOH uses up a cell's 2 remaining acidic H, so by itself it can take at most 2 of its 6 molecules, and only thins the layer.", "The layer is crowded, in that its weakest molecule gains 1.1 eV less than a lone one in r²SCAN+rVV10. Any one molecule's loss can relieve that, so a fast loss may only thin the layer."]}}, "loss_by_H₂O": {"equation": "C₂H₃O₂* + H₂O → AcOH + OH*", "doubts": ["Where a top has no imaginary vibration, its softest one is taken as the reaction's.", "Some of these results are doubtful; see the notes after them."], "reaction_energy_with_the_by_product_in_the_gas_eV": {"r²SCAN+rVV10": 0.37, "rev-vdW-DF2": 0.3, "optB88-vdW": 0.41, "HSE06-D3(BJ)": 0.38, "ωB97M-V": 0.43, "spread": "0.13 eV (35%)"}, "vibrations": "calculated", "log10_rate_per_molecule_per_second": {"r²SCAN+rVV10": [-3.2, -2.4, -1.9], "rev-vdW-DF2": [-4.2, -3.3], "optB88-vdW": [-4.7, -3.6, -2.9], "HSE06-D3(BJ)": [-5.1, -4.0, -3.2], "ωB97M-V": [-2.9, -2.3]}, "notes_on_the_results": {"doubts": ["A stretch of its way has no located saddle, and a higher one may lie there.", "Its top has no imaginary vibration among the atoms that were moved, so it's very flat, or needs more of the face to move.", "The layer is crowded, in that its weakest molecule gains 1.1 eV less than a lone one in r²SCAN+rVV10. Any one molecule's loss can relieve that, so a fast loss may only thin the layer."]}}, "notes_on_the_results": {"doubts": ["At 200 °C, with the inhibitor at 100 Pa and what it gives off at 0.1 Pa, this layer's free energy is up to 0.5 eV a cell above that of a layer of 4 molecules, by r²SCAN+rVV10 and a lone molecule's thermal terms. So it would fill only with more of the inhibitor, or less of that gas."]}}}, "precursor_on_a_full_layer": {"Cu(111)": {"cell": "1.48 nm², with 178 atoms in the slab and its layer, 2×2 k-points and a cutoff of 540 eV", "doubts": ["Some of these results are doubtful; see the notes after them."], "not_searched": ["The clean face's reaction AlMe₂(OiPr) → AlMe₂* + OiPr* wasn't searched here."], "whole_molecule": {"held_by": "bonding of its Al to an inhibitor's O and bonding of its C to the face's Cu", "shortest_distances_Å": {"its C to the face's Cu": 2.11, "its Al to an inhibitor's O": 1.79}, "height_of_its_Al_above_the_undisturbed_layer's_highest_heavy_atom_Å": 0.0, "bader_charge_of_the_bound_molecule_e": 0.39, "binding_energy_eV": {"r²SCAN+rVV10": -0.78, "rev-vdW-DF2": -0.42, "optB88-vdW": -0.66, "spread": "0.36 eV (46%)"}, "vibrations": "estimated", "desorption": {"log10_rate_constant_per_second": {"r²SCAN+rVV10": [12.9, "at once", "at once"], "rev-vdW-DF2": ["at once", "at once", "at once"], "optB88-vdW": ["at once", "at once", "at once"]}}}, "other_reactions": [{"equation": "AlMe₂(OiPr) → AlMe(OiPr)* + Me*", "doubts": ["Some of these results are doubtful; see the notes after them."], "r²SCAN+rVV10": {"reaction_energy_eV": -1.66}, "notes_on_the_results": {"doubts": ["Its saddle wasn't followed down to the reactants and the products.", "Its product is a lower form that another search met, perhaps at another place, and no path to that form was searched.", "The search moved inhibitors by up to 2.8 Å across the face, and the energies include that. No barrier to those moves was calculated, so the layer may block more than this shows."]}}, {"equation": "AlMe₂(OiPr) → C₅H₁₂AlO* + H*, by C–H scission", "doubts": ["Some of these results are doubtful; see the notes after them."], "r²SCAN+rVV10": {"reaction_energy_eV": 0.07}, "notes_on_the_results": {"doubts": ["The search moved inhibitors by up to 2.4 Å across the face, and the energies include that. No barrier to those moves was calculated, so the layer may block more than this shows."]}}], "notes_on_the_results": {"doubts": ["The search moved inhibitors by up to 2.2 Å across the face, and the energies include that. No barrier to those moves was calculated, so the layer may block more than this shows."]}}, "Al₂O₃": {"cell": "1.11 nm², with 141 atoms in the slab and its layer, 1×1 k-points and a cutoff of 540 eV", "not_searched": ["The clean face's reaction AlMe₂(OiPr) → AlC₅H₁₃O(H)*, with what it took from the face in brackets wasn't searched here.", "The products of exchange of its Me with the face's O–H didn't keep their bonds as DFT relaxed them."], "whole_molecule": {"held_by": "bonding of its Al to an inhibitor's O", "shortest_distances_Å": {"its Al to an inhibitor's O": 1.9}, "height_of_its_Al_above_the_undisturbed_layer's_highest_heavy_atom_Å": 1.1, "bader_charge_of_the_bound_molecule_e": 0.02, "binding_energy_eV": {"r²SCAN+rVV10": -1.52, "rev-vdW-DF2": -1.28, "optB88-vdW": -1.52, "HSE06-D3(BJ)": -1.45, "ωB97M-V": -1.54, "spread": "0.26 eV (17%)"}, "vibrations": "estimated", "desorption": {"log10_prefactor_per_second_at_250_C": 19.4, "log10_rate_constant_per_second": {"r²SCAN+rVV10": [2.7, 5.9, 8.1], "rev-vdW-DF2": [5.6, 8.2, 10.0], "optB88-vdW": [2.7, 5.9, 8.1], "HSE06-D3(BJ)": [3.6, 6.6, 8.7], "ωB97M-V": [2.5, 5.8]}}}, "fastest_reaction_by_r²SCAN+rVV10_at_250_C": {"equation": "O–H* + AlMe₂(OiPr) → O–AlMe₂* + iPrOH", "doubts": ["Some of these results are doubtful; see the notes after them."], "sort": "exchange of its OiPr with the face's O–H", "lengths_at_its_top_Å": {"O–H, parting": 1.22, "H–O, forming": 1.22, "Al–O, forming": 1.92}, "reaction_energy_with_the_by_product_in_the_gas_eV": {"r²SCAN+rVV10": 0.37, "rev-vdW-DF2": 0.71, "optB88-vdW": 0.54, "HSE06-D3(BJ)": 0.33, "ωB97M-V": 0.27, "spread": "0.44 eV (119%)"}, "desorption_barrier_of_the_by_product_eV": "The products lie under 0.1 eV higher apart than where the path ended, which may be a strained state.", "vibrations": "calculated and estimated", "log10_prefactor_per_second_at_250_C": 9.7, "notes_on_the_results": {"doubts": ["The search met a form of the layer that lies 0.28 eV below the one that it was given, and its energies count from that.", "Other bonds changed too, or an inhibitor was pushed up, and the energies include that."]}}, "other_reactions": [{"equation": "[C₂H₃O₂]* + AlMe₂(OiPr) → Me* + [C₂H₃O₂]AlMe(OiPr)*, where the inhibitor's group is in square brackets", "r²SCAN+rVV10": {"reaction_energy_eV": 0.11}, "notes_on_the_results": {"doubts": ["At 250 °C its product mostly falls back.", "The search met a form of the layer that lies 0.28 eV below the one that it was given, and its energies count from that."]}}], "notes_on_the_results": {"doubts": ["The search met a form of the layer that lies 0.28 eV below the one that it was given, and its energies count from that."]}}}, "precursor_on_a_layer_with_one_molecule_missing": {"Cu(111)": {"cell": "1.48 nm², with 171 atoms in the slab and its layer, 2×2 k-points and a cutoff of 540 eV", "not_searched": ["The clean face's reaction AlMe₂(OiPr) → AlMe₂* + OiPr* wasn't searched here."], "whole_molecule": {"held_by": "bonding of its Al to an inhibitor's O and bonding of its C to the face's Cu", "shortest_distances_Å": {"its C to the face's Cu": 2.33, "its Al to an inhibitor's O": 1.83}, "height_of_its_Al_above_the_undisturbed_layer's_highest_heavy_atom_Å": 0.1, "bader_charge_of_the_bound_molecule_e": 0.21, "binding_energy_eV": {"r²SCAN+rVV10": -1.37, "rev-vdW-DF2": -0.97, "optB88-vdW": -1.22, "spread": "0.40 eV (29%)"}, "vibrations": "estimated", "desorption": {"log10_prefactor_per_second_at_250_C": 20.8, "log10_rate_constant_per_second": {"r²SCAN+rVV10": [5.6, 8.5, 10.4], "rev-vdW-DF2": [10.3, 12.3, "at once"], "optB88-vdW": [7.3, 11.6]}}}, "fastest_reaction_by_r²SCAN+rVV10_at_250_C": {"equation": "[C₂H₃O₂]* + AlMe₂(OiPr) → Me* + [C₂H₃O₂]AlMe(OiPr)*, where the inhibitor's group is in square brackets", "sort": "an attack at the O that anchors the inhibitor, with a ligand going to the face's Cu", "lengths_at_its_top_Å": {"Al–C, parting": 2.17, "Al–O, forming": 2.19}, "reaction_energy_eV": {"r²SCAN+rVV10": -2.24, "rev-vdW-DF2": -1.89, "optB88-vdW": -2.1, "spread": "0.35 eV (16%)"}, "vibrations": "estimated", "log10_prefactor_per_second_at_250_C": 11.5}, "other_reactions": [{"equation": "AlMe₂(OiPr) → AlMe(OiPr)* + Me*", "doubts": ["Some of these results are doubtful; see the notes after them."], "r²SCAN+rVV10": {"reaction_energy_eV": -2.17}, "notes_on_the_results": {"doubts": ["Its saddle wasn't followed down to the reactants and the products.", "The search moved inhibitors by up to 3.6 Å across the face, and the energies include that. No barrier to those moves was calculated, so the layer may block more than this shows."]}}, {"equation": "AlMe₂(OiPr) → C₅H₁₂AlO* + H*, by C–H scission", "doubts": ["Some of these results are doubtful; see the notes after them."], "r²SCAN+rVV10": {"reaction_energy_eV": -1.14}, "notes_on_the_results": {"doubts": ["The search moved inhibitors by up to 2.3 Å across the face, and the energies include that. No barrier to those moves was calculated, so the layer may block more than this shows."]}}]}, "Al₂O₃": {"cell": "1.11 nm², with 136 atoms in the slab and its layer, 1×1 k-points and a cutoff of 540 eV", "not_searched": ["The clean face's reaction AlMe₂(OiPr) → AlC₅H₁₃O(H)*, with what it took from the face in brackets wasn't searched here."], "whole_molecule": {"held_by": "bonding of its Al to an inhibitor's O", "shortest_distances_Å": {"its Al to an inhibitor's O": 1.9}, "height_of_its_Al_above_the_undisturbed_layer's_highest_heavy_atom_Å": -0.6, "bader_charge_of_the_bound_molecule_e": 0.03, "binding_energy_eV": {"r²SCAN+rVV10": -1.69, "rev-vdW-DF2": -1.4, "optB88-vdW": -1.69, "HSE06-D3(BJ)": -1.62, "ωB97M-V": -1.73, "spread": "0.33 eV (20%)"}, "vibrations": "estimated", "desorption": {"log10_prefactor_per_second_at_250_C": 19.8, "log10_rate_constant_per_second": {"r²SCAN+rVV10": [1.0, 4.6, 7.0], "rev-vdW-DF2": [4.6, 7.5, 9.4], "optB88-vdW": [1.1, 4.7, 7.1], "HSE06-D3(BJ)": [1.9, 7.7], "ωB97M-V": [0.6, 4.3, 6.8]}}}, "fastest_reaction_by_r²SCAN+rVV10_at_250_C": {"equation": "O–H* + AlMe₂(OiPr) → O–AlMe(OiPr)* + CH₄", "doubts": ["Some of these results are doubtful; see the notes after them."], "sort": "exchange of its Me with the face's O–H", "lengths_at_its_top_Å": {"O–H, parting": 1.2, "Al–C, parting": 2.06, "H–C, forming": 1.44, "Al–O, forming": 1.9}, "reaction_energy_with_the_by_product_in_the_gas_eV": {"r²SCAN+rVV10": -1.04, "rev-vdW-DF2": -0.78, "optB88-vdW": -1.15, "HSE06-D3(BJ)": -0.92, "ωB97M-V": -1.24, "spread": "0.46 eV (44%)"}, "desorption_barrier_of_the_by_product_eV": "The products lie under 0.1 eV higher apart than where the path ended, which may be a strained state.", "vibrations": "calculated and estimated", "log10_prefactor_per_second_at_250_C": 11.8, "notes_on_the_results": {"doubts": ["The search met a form of the layer that lies 0.39 eV below the one that it was given, and its energies count from that.", "Other bonds changed too, or an inhibitor was pushed up, and the energies include that."]}}, "other_reactions": [{"equation": "O–H* + AlMe₂(OiPr) → O–AlMe₂* + iPrOH", "doubts": ["Some of these results are doubtful; see the notes after them."], "r²SCAN+rVV10": {"reaction_energy_with_the_by_product_in_the_gas_eV": -0.58}, "notes_on_the_results": {"doubts": ["The search met a form of the layer that lies 0.39 eV below the one that it was given, and its energies count from that.", "The search moved inhibitors by up to 4.3 Å across the face, and the energies include that. No barrier to those moves was calculated, so the layer may block more than this shows.", "Other bonds changed too, or an inhibitor was pushed up, and the energies include that."]}}, {"equation": "[C₂H₃O₂]* + AlMe₂(OiPr) → Me* + [C₂H₃O₂]AlMe(OiPr)*, where the inhibitor's group is in square brackets", "doubts": ["Some of these results are doubtful; see the notes after them."], "r²SCAN+rVV10": {"reaction_energy_eV": -0.35}, "notes_on_the_results": {"doubts": ["At 250 °C its product mostly falls back.", "Its saddle wasn't followed down to the reactants and the products.", "The search met a form of the layer that lies 0.39 eV below the one that it was given, and its energies count from that.", "Other bonds changed too, or an inhibitor was pushed up, and the energies include that."]}}], "notes_on_the_results": {"doubts": ["The search met a form of the layer that lies 0.39 eV below the one that it was given, and its energies count from that."]}}}, "comparison": {"about": "These are calculated steps on ideal slabs, and no forecast of whether or where a film grows, even where the methods agree. A rule that we built on such steps called 22 of 50 published cases of selective deposition rightly (44%), where always saying “no selectivity” gets 25. What follows comes from the same states as the rates above. The precursor's uptake is how often an empty site gains it for at least a second. Where the bound molecule stays that long, every collision is assumed to count, less any that a calculated saddle before that state turns back. Otherwise it's the collisions times the chance of its likeliest reaction that leaves its central atom there. It has a range where a product can fall back or carry that atom off, or where the whole molecule, if it ignored its neighbours, would fill most sites but leaves within a second, as the further step that uses that state up takes a second or no time. Where r²SCAN+rVV10 has a by-product leave within that second, its calculated exit is the further step, and gives no range. By our own criterion the inhibitor stays where a lone molecule takes the layer's form within 100 s at 100 Pa, and then can't return to the gas within a second. A form that loses an H to a metal, or an acidic one to a bare metallic nitride's N or a metal's adsorbed O (whose hop to the metal is assumed), stays instead unless it's over 0.2 eV uphill in free energy, with that H adsorbed or gone as H₂ at 0.1 Pa, and always where we lack the H's energy. The layer is then taken to be complete, unless heat removes one of its molecules, or takes one over the top of a scission on a metal (other than a β hydrogen's), within a second, which may only thin it, and the precursor then has no rate. Nor has it where a form that wouldn't last crosses such a top, or loses one of two fragments other than H, sooner than it returns to the gas. Otherwise, where no form stays the surface is taken to be clean, though a few molecules may still break there, and where only another form does, whose layer wasn't calculated, the precursor has no rate. A layer is full by our own cut-off on what a further molecule gains, and a missing molecule's site is as it was before the inhibitor came. Further bonds, cross-links and reactions of a molecule's leftover ligands are left out, and only a few sorts of loss were searched. A form that has given off a by-product is assumed not to return, though on a hydroxylated oxide it might, by taking a neighbouring OH's proton.", "the_inhibitor's_fate": {"Cu(111)": {"note": "These leave out a possible way of decomposing, which wasn't searched.", "r²SCAN+rVV10": ["stays", "stays", "stays"], "rev-vdW-DF2": ["stays", "stays", "stays but may not fill its layer"], "optB88-vdW": ["stays", "stays", "stays"]}, "Al₂O₃": {"rev-vdW-DF2": ["stays but may not fill its layer", "stays but may not fill its layer", "stays but may not fill its layer"], "optB88-vdW": ["stays but may not fill its layer", "stays but may not fill its layer", "stays but may not fill its layer"], "ωB97M-V": ["stays but may not fill its layer", "stays but may not fill its layer", "stays but may not fill its layer"]}}, "log10_of_the_precursor's_uptake_on_Cu(111)_over_that_on_Al₂O₃": {"without the inhibitor": {"r²SCAN+rVV10": [0.0, 0.0, 0.0], "rev-vdW-DF2": [-0.4, "-1.3 to -0.1", "-1.9 to -0.4"], "optB88-vdW": [-0.1, -0.6, "-1.3 to -0.2"], "spread": [0.4, 1.3, 1.9]}}, "at_250_C": {"the inhibitor": "By r²SCAN+rVV10, on Cu(111) the inhibitor stays, and on Al₂O₃ it stays but may not fill its layer. On Cu(111) the layer's form lasts only if the H that it loses is carried off. On Cu(111) H₂O removes a better-held molecule of the layer in about 10^-1 s (C₂H₃O₂* + H₂O → AcOH + OH*, +0.7 eV). What that leaves can differ from the calculated gap. On Cu(111) the layer may decompose far sooner than calculated, by a scission that wasn't searched. On Al₂O₃ H₂O removes a better-held molecule of the layer in very roughly 10^2 s (C₂H₃O₂* + H₂O → AcOH + OH*, +0.4 eV), which may only thin it, as it's crowded. What that leaves can differ from the calculated gap. On Al₂O₃ the full layer's free energy is up to 0.4 eV a cell above that of 4 of its 6 molecules, with its by-product at 0.1 Pa, so it may not fill. The film's own surface is like Al₂O₃, so in this model further doses of the inhibitor would fare on the film as they do there.", "without the inhibitor": "By r²SCAN+rVV10, on Cu(111) the precursor is taken up by reacting (AlMe₂(OiPr) → C₅H₁₂AlO* + H*, by C–H scission), at about 10^4 s⁻¹. On Cu(111) that holds only if the H that it loses doesn't return. On Al₂O₃ the precursor binds by 2.7 eV and stays, and is assumed to be taken up at every collision, which is an upper limit, as any barrier on its way in is left out. Its calculated uptake is within tenfold on the two by r²SCAN+rVV10 and optB88-vdW, but left undecided between the two by rev-vdW-DF2. It's over 1 s⁻¹ on both by all 3 methods."}}, "run_times": {"about": "Measured hours of all the calculations that this pair draws on, most of which other records share. A card is a GPU.", "programs": ["dft", "dft", "PET-MAD-S 1.6.0", "simple-dftd3 1.7"], "r²SCAN+rVV10": {"core_hours": 1378.5}, "rev-vdW-DF2": {"core_hours": 246.94}, "optB88-vdW": {"core_hours": 232.78}, "HSE06-D3(BJ)": {"core_hours": 51.4, "card_hours": 0.12}, "ωB97M-V": {"core_hours": 135.01, "card_hours": 0.2}, "searches, and other runs": {"core_hours": 1072.38, "card_hours": 0.46}}}